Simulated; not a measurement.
{"formula": "Ga2O3", "space_group": "R3m", "property": "orbital make-up of the electronic states", "method": {"name": "r²SCAN, with Löwdin's projections of the states", "program": "our DFT code", "known_error": "In our tests on 61 crystals, our DFT code and VASP agreed within 0.05 eV on a centre and 1 point on a share nine times in ten, but another choice of orbitals often changes a share by 10 to 60% of itself, and typically moves a centre by 0.1 eV, or by 0.3 for an early metal's d and 0.7 for a metal's p."}, "notes": ["Our DFT code projects the states on free atoms' orbitals, made orthogonal by Löwdin's method, and our own script averages over energy, so counts and shares are approximate.", "A shell's centre is the mean energy of the middle 80% of its filled states, over all its element's atoms, and its marks are the means around their 10% and 90% points. Its count includes its share of the bonds, so a formally empty shell has one too.", "What a shell has below the lowest energy that is counted, as in the 2s bands of N, O and F, is left out, so its count can be short.", "Energies are from the valence-band top, and states are counted down to −12 eV, or −17 for Ga 4s. A shell may have gaps between its marks, so its centre is a mean and needn't be a level. Weight in a distant band can pull a mark far out, and the centre too.", "The shares of the highest filled and the lowest empty state are means over any states that are degenerate with them. Those within 0.3 eV can differ, since a flatter band nearby can outweigh that state.", "The rest of the states lies in shells that aren't named, such as most elements' outer s, or in no orbital, as between the atoms.", "The remaining notes are on the crystal's structure and ground state.", "The gap in r²SCAN is typically 20 to 30% too narrow, by our tests."], "caution": "The crystal's structure or ground state is in some doubt; see the notes after the results.", "values": {"filled_shells": {"Ga 4s": {"electrons_per_atom": 0.5, "centre_eV": -5.59, "lower_mark_eV": -7.3, "upper_mark_eV": -3.4}, "Ga 4p": {"electrons_per_atom": 0.7, "centre_eV": -3.43, "lower_mark_eV": -5.6, "upper_mark_eV": -1.4}, "O 2p": {"electrons_per_atom": 4.9, "centre_eV": -2.45, "lower_mark_eV": -5.6, "upper_mark_eV": -0.4}}, "shares_within_0.3_eV_of_the_valence_band_top_percent": {"O 2p": 97, "Ga 4p": 1, "the rest": 3}, "shares_within_0.3_eV_of_the_conduction_band_bottom_percent": {"Ga 4s": 59, "O 2p": 4, "Ga 4p": 3, "the rest": 33}, "shares_of_the_highest_filled_state_percent": {"O 2p": 99, "Ga 4p": 1, "the rest": 1}, "shares_of_the_lowest_empty_state_percent": {"Ga 4s": 65, "the rest": 35}}, "structure": {"cell": {"a": 3.141, "c": 17.895}, "sites": [["Ga", "3a", 0, 0, 0], ["Ga", "3a", 0, 0, 0.5002], ["O", "3a", 0, 0, 0.1117], ["O", "3a", 0, 0, 0.6648], ["O", "3a", 0, 0, 0.8861]], "relaxed_in": "r²SCAN", "starting_structure": "a calculated one from the Alexandria database"}, "ground_state": {"method": "r²SCAN", "program": "our DFT code", "energy_above_hull_meV_per_atom": 87, "magnetic_order": "none"}, "notes_on_the_results": {"notes": ["The remaining notes are on the crystal's structure and ground state.", "The crystal lies 87 meV per atom above another structure of this formula, a measured one (COD 2004987) in space group C2/m."]}, "run_times": {"this_property": ["Our DFT code, r²SCAN single point with density of states (5 atoms, 9×9×9 k-mesh, 21×21×21 k-mesh for the density of states): 11 s on 16 vCPUs (AMD EPYC)."]}}